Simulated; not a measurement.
{"formula": "ZrPdAs", "space_group": "P-62m", "property": "magnetic ground state among collinear orders", "method": {"name": "r²SCAN", "program": "dft", "known_error": "On metals with no moment on V to Ni or in an f shell in our tests, it told rightly whether a magnet has a net moment or is an antiferromagnet in 4 of 7, gave moments to 7 of 18 that have no magnetic order, and made weak magnets' moments several times too large. Its competing phases and elements may have used one too. Put on one zero, their energies agreed within 0.13 meV per atom in nine of ten, but about one magnetic run in fifty ended in another state."}, "notes": ["The moments are spins alone, and a site's is that within a sphere whose radius is about 0.4 of its atom's shortest bond."], "caution": "Some of these results are doubtful; see the notes after them.", "structure": {"cell": {"a": 6.73, "c": 3.965}, "sites": [["Zr", "3f", 0.405, 0, 0], ["Pd", "3g", 0.738, 0, 0.5], ["As", "1a", 0, 0, 0], ["As", "2d", "1/3", "2/3", 0.5]], "relaxed_in": "r²SCAN", "starting_structure": "a calculated one from the Materials Cloud three-dimensional crystals database, as copied in the data set Massive Atomic Diversity"}, "values": {"magnetic_order": "ferromagnetic", "kind_of_order_is_decided_in_this_method": false, "net_moment_μB_per_formula_unit": 0.28, "magnetisation_T": 0.062, "site_moments_μB": {"Zr": 0.13, "Pd": 0.04}, "spin_polarisation_at_fermi_level_percent": -1, "list_of_orders": [{"order": "parallel spins", "energy_meV_per_magnetic_atom": 0}, {"order": "no moments", "energy_meV_per_magnetic_atom": 3.7}]}, "ground_state": {"method": "r²SCAN", "program": "dft", "energy_above_hull_meV_per_atom": 56}, "notes_on_the_results": {"notes": ["By their coarse meshes of k-points, the list's energies can be several meV off.", "The polarisation is averaged over about 0.1 eV, and is negative since it favours the minority spin.", "Another structure of this formula, one built by analogy with a form of ZrNiAs, in space group Pnma, lies 22 meV per atom below the crystal.", "Another structure of this formula, a measured one (COD 1526314) in space group Pmmn, lies 19 meV per atom below the crystal.", "The magnetic order is undecided, since the lowest states are too close to rank with confidence. The values are for one of them. DFT often gives a metal weak moments that the real one lacks, so this one's may not be real.", "This is the lowest state found from seven collinear starts. The list's distances and energies, per Zr, are from rougher runs with fewer k-points, on the structure relaxed from parallel spins. With the full k-points, and relaxed only where that promised a gain, the best other state lies 1.8 meV per Zr higher."]}}